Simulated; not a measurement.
{"material": "amorphous Sb₂₃As₁₆Te₆₁", "family": "chalcogenide glasses", "design": {"Ge": 0, "As": 16, "Sb": 23, "Si": 0, "Ga": 0, "chalcogens": {"Te": 100}}, "nominal_atomic_percent": {"Sb": 23, "As": 16, "Te": 61.0}, "method": "One small cell of this glass, which a learned potential quenched from the melt. r²SCAN-D3 in the DFT code relaxed the atoms without spin, in a cell whose volume the potential had set, and HSE06 was run on the result. A gap lies between a cell's highest filled and lowest empty levels at Γ. The gap without tail states leaves about four orbitals per hundred atoms out of each band. The formation energy is from the elements' crystals, with no correction. The quench is many orders of magnitude faster than any real melt's, and the glass has no hydrogen or pores, so a deposited film may be denser or lighter. This composition may crystallise or unmix when it is really melted. In tests r²SCAN-D3 lowered the potential's resting cells by 20 to 75 meV/atom, so the potential's structures are approximate. No glass with Sb and without Ge was compared with measurements. In such selenides this potential has given Sb four Se at 2.72 Å, where measured Ge–Ga–Sb–Se glasses have three at 2.58 Å, so this network may be its artefact.", "check_against_measurements": "None of these values has been checked against measurements.", "atoms_in_the_cell": {"As": 13, "Sb": 19, "Te": 50}, "shows_crystalline_order": false, "formation_energy_ev_per_atom": 0.043, "r2scan_gap_ev": 0.459, "r2scan_gap_without_tail_states_ev": 0.944, "hse06_gap_ev": 0.705, "hse06_gap_without_tail_states_ev": 1.21, "relaxation": {"converged": true, "steps": 22, "energy_change_ev": -2.721, "largest_force_left_ev_per_angstrom": 0.051}, "structure_from_the_learned_potential": {"cubic_cell_side_angstrom": 13.996, "positions_angstrom": {"As": [[0.616, 1.429, 0.143], [6.496, 11.552, 10.935], [1.642, 5.369, 13.878], [11.071, 5.99, 7.312], [11.429, 3.073, 4.483], [0.372, 0.691, 11.784], [5.971, 11.914, 8.514], [11.572, 13.667, 6.069], [4.782, 8.54, 9.043], [13.258, 7.203, 1.006], [5.87, 0.439, 8.448], [10.9, 9.57, 5.978], [3.955, 0.742, 10.08]], "Sb": [[0.777, 11.982, 11.554], [9.376, 7.08, 0.101], [4.156, 1.412, 0.99], [11.61, 11.554, 4.343], [12.105, 9.038, 11.404], [8.336, 4.024, 7.945], [8.53, 0.132, 13.914], [13.909, 13.434, 7.615], [12.095, 2.506, 0.226], [4.182, 7.269, 2.87], [5.004, 3.429, 5.671], [7.832, 10.027, 5.29], [0.681, 13.084, 1.438], [2.129, 6.721, 7.019], [8.708, 0.053, 6.382], [1.033, 9.207, 0.139], [11.28, 7.183, 4.729], [4.517, 11.767, 2.643], [13.42, 9.5, 7.003]], "Te": [[0.067, 7.653, 4.624], [8.753, 5.816, 10.773], [8.891, 1.375, 9.174], [6.936, 8.224, 2.494], [5.562, 3.903, 8.452], [8.042, 5.808, 4.026], [12.934, 7.106, 8.789], [4.52, 9.855, 11.33], [1.883, 2.517, 8.33], [2.751, 12.56, 9.264], [0.473, 3.852, 10.33], [2.611, 9.669, 3.194], [4.615, 0.601, 6.126], [1.009, 8.602, 11.337], [11.933, 6.348, 12.853], [5.704, 13.852, 11.962], [8.68, 8.319, 9.455], [2.629, 9.498, 7.781], [3.42, 6.353, 9.623], [2.732, 12.082, 13.715], [5.248, 11.221, 5.368], [1.947, 4.445, 2.415], [12.531, 11.448, 9.144], [11.746, 0.426, 11.688], [12.625, 11.086, 13.501], [8.924, 11.131, 0.748], [5.973, 3.374, 12.377], [7.934, 7.122, 6.856], [2.026, 3.665, 5.698], [8.828, 12.352, 3.794], [10.718, 0.606, 1.744], [8.526, 11.409, 7.859], [0.772, 11.758, 5.52], [3.47, 7.285, 13.842], [11.607, 2.274, 9.579], [4.687, 6.817, 5.744], [11.159, 8.595, 1.936], [2.668, 0.238, 3.217], [4.732, 3.929, 2.28], [12.615, 3.995, 6.654], [8.789, 2.95, 12.711], [9.117, 9.704, 12.169], [6.31, 6.166, 12.235], [2.745, 3.681, 12.137], [6.132, 10.256, 0.551], [8.188, 2.892, 5.234], [6.618, 0.485, 2.018], [12.658, 4.399, 2.532], [8.763, 4.56, 1.435], [13.105, 1.056, 4.386]]}}, "structure_relaxed_by_dft": {"cubic_cell_side_angstrom": 13.996, "positions_angstrom": {"As": [[0.496, 1.468, 0.109], [6.66, 11.907, 11.074], [1.564, 5.281, 0.194], [11.061, 6.326, 6.852], [11.156, 2.979, 4.19], [0.154, 0.779, 11.768], [6.079, 11.649, 8.6], [11.529, 13.475, 6.104], [4.945, 8.836, 9.159], [13.192, 7.387, 0.955], [6.123, 0.058, 7.944], [11.138, 9.558, 5.862], [4.299, 0.955, 9.333]], "Sb": [[0.808, 12.14, 11.511], [9.362, 7.211, 13.812], [4.253, 1.6, 0.982], [11.567, 11.581, 4.19], [12.273, 9.269, 11.058], [8.449, 3.591, 7.995], [8.451, 0.221, 13.693], [0.439, 13.33, 7.651], [11.981, 2.517, 0.194], [3.887, 7.395, 3.221], [4.804, 3.358, 5.94], [8.015, 9.711, 5.387], [0.625, 13.144, 1.405], [2.406, 6.69, 7.561], [8.829, 13.903, 6.17], [0.914, 9.305, 0.073], [11.48, 7.414, 4.222], [5.111, 12.08, 3.554], [13.741, 9.473, 6.626]], "Te": [[0.362, 7.653, 4.405], [8.564, 5.864, 11.212], [8.969, 0.78, 8.978], [6.72, 7.99, 2.625], [5.648, 3.544, 8.704], [8.386, 5.922, 3.659], [12.855, 7.022, 8.629], [4.938, 9.954, 11.561], [1.028, 2.643, 8.784], [2.749, 12.605, 9.19], [0.789, 4.869, 10.429], [2.939, 10.149, 2.923], [4.514, 0.241, 5.892], [1.064, 8.684, 11.314], [11.982, 6.633, 12.756], [5.404, 0.256, 11.613], [8.503, 8.26, 9.684], [2.53, 9.512, 8.103], [3.876, 6.593, 10.015], [2.67, 12.41, 13.623], [5.289, 10.241, 5.749], [1.862, 4.179, 2.609], [12.629, 11.513, 8.917], [11.585, 0.27, 11.705], [12.64, 11.109, 13.352], [8.435, 10.867, 0.623], [5.84, 3.42, 12.403], [8.331, 6.605, 7.189], [1.884, 3.553, 6.325], [8.581, 11.949, 3.656], [10.599, 0.528, 1.625], [8.615, 11.095, 7.927], [0.664, 11.881, 5.185], [3.381, 7.141, 0.14], [11.536, 1.805, 9.403], [4.844, 6.584, 6.075], [11.141, 8.921, 1.694], [2.668, 0.323, 3.071], [4.722, 3.953, 2.47], [11.876, 3.85, 6.611], [8.649, 2.79, 12.353], [9.263, 10.039, 11.94], [6.086, 6.285, 12.603], [2.61, 3.674, 12.319], [5.604, 10.482, 1.126], [8.026, 2.677, 5.381], [6.889, 0.947, 1.898], [12.61, 4.33, 2.418], [8.847, 4.643, 1.205], [12.935, 1.078, 4.495]]}}, "run_times": ["a learned potential's quench at 0.5 K/ps in LAMMPS, 4 melts to a run, 4 runs (400 atoms): 5,349 to 6,438 s each on 4 vCPUs (AMD EPYC).", "a learned potential's quench of 6 small cells in LAMMPS (82 atoms): 250 s on 4 vCPUs (AMD EPYC).", "r²SCAN-D3 relaxation, 6 runs (82 atoms): 248 to 708 s each on 16 vCPUs (AMD EPYC, Intel Xeon).", "r²SCAN-D3 single point, 6 runs (82 atoms): 13 to 23 s each on 16 vCPUs (AMD EPYC, Intel Xeon).", "HSE06 single point, 6 runs (82 atoms): 27 to 45 s each on 16 vCPUs (AMD EPYC)."]}